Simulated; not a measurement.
{"formula": "KTi2Cl6", "space_group": "C2/m", "property": "band gap and magnetic moments under pressure", "method": {"name": "r²SCAN+U+rVV10 (U = 1.4 eV on Ti), from cells of slightly less and more volume with the shape and atoms relaxed, at 0 K", "program": "dft", "known_error": "In our tests of r²SCAN on nine mostly stiff crystals without moments, the gap's dE/d ln V was on average 1.0 eV from the measured one and its dE/dP 7 meV per GPa, though a soft crystal's error per GPa can be many times that, and those tests say nothing of a magnet's slopes."}, "notes": ["The remaining notes are on the crystal's structure and ground state.", "In our tests on five chlorides and bromides, the gap in r²SCAN with a U was up to 1.5 eV too narrow.", "r²SCAN+U+rVV10 can choose the wrong magnetic order, or give one to a crystal that really has none.", "A U can give moments to a compound with one d electron that really has none, as it does the metal SrVO₃, and VO₂, whose ions really pair.", "With a U, an order of the d orbitals can distort a crystal far more than it really does."], "caution": "Some of these results are doubtful; see the notes after them.", "values": {"gap_slope_with_pressure_meV_per_GPa": 31.8, "gap_slope_with_log_volume_eV": -0.68, "least_direct_gap_slope_with_log_volume_eV": -0.55, "log_moment_slope_with_log_volume": 0.03, "hydrostatic_bulk_modulus_GPa": 21.3}, "structure": {"cell": {"a": 6.406, "b": 10.778, "c": 7.021, "beta": 90.55}, "sites": [["K", "2a", 0, 0, 0], ["Ti", "4h", 0, 0.341, 0.5], ["Cl", "4i", 0.369, 0, 0.7194], ["Cl", "8j", 0.1727, 0.176, 0.305]], "relaxed_in": "r²SCAN+U+rVV10 (U = 1.4 eV on Ti)", "starting_structure": "a calculated one from the Alexandria database"}, "ground_state": {"method": "r²SCAN+U+rVV10", "program": "dft", "energy_above_hull_meV_per_atom": 7, "band_gap_eV": 0.57, "magnetic_order": "ferromagnetic", "kind_of_order_is_decided_in_this_method": false}, "notes_on_the_results": {"notes": ["With 2% less and more volume (steps of 0.02 in ln V), and the shape and atoms relaxed, in the same magnetic order, the pressure changes by +0.45 and −0.40 GPa, which is a bulk modulus of 21.3 GPa. Each 1% of volume changes a by 0.12%, b by 0.16% and c by 0.72%, and the angles too.", "The r²SCAN+U+rVV10 gap changes by +13 meV when squeezed and by −14 meV when stretched, so dE/d ln V is −0.68 eV and dE/dP is 31.8 meV per GPa.", "The least direct gap changes by +11 meV when squeezed and by −11 meV when stretched, so its dE/d ln V is −0.55 eV and its dE/dP is 25.6 meV per GPa.", "The integral of the spin density's size, which is 0.36 μB per atom, changes by −0.06% when squeezed and by +0.06% when stretched, so d ln m/d ln V is 0.03. The net moment doesn't change.", "A slope of under 1 eV in the volume is within the method's error, so even its sign is unsure.", "The remaining notes are on the crystal's structure and ground state.", "The crystal's relaxation began in space group P-31m with 9 atoms in the primitive cell, and didn't keep that symmetry.", "The magnetic order is undecided, since the lowest states are too close to rank with confidence."]}, "run_times": {"this_property": ["r²SCAN+U+rVV10 relaxation in a fixed cell, 9 runs (9 atoms, 180 k-points, spin-polarised): from 10 s (1 step) to 50 s (4 steps) on 16 vCPUs, summing to 4.2 min.", "r²SCAN+U+rVV10 single point with band energies, 3 runs (9 atoms, 180 k-points, bands at 54 k-points, spin-polarised): 14 to 20 s each on 16 vCPUs (Intel Xeon), summing to 51 s.", "Together these used 81 vCPU-minutes."]}}